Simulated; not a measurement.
{"formula": "Tl2O3", "space_group": "Ia-3", "property": "relaxed structure and ground state", "method": {"name": "PBE0", "program": "dft", "in_general": "The crystal is relaxed with density functional theory in a plane-wave PAW code, using PBE0, a hybrid functional with a quarter of exact exchange, with spin. DFT starts from a learned potential's guess (PET-MAD or PET-OMat) where that lies near the starting structure, and from the starting structure too where the guess goes far. A few collinear magnetic orders are tried wherever a moment survives, and the relaxation keeps the starting symmetry unless such an order lowers it. All this is at 0 K, for perfectly ordered crystals, without zero-point energy, spin–orbit coupling, a Hubbard U or long-range dispersion forces. Here r²SCAN relaxes each crystal first and searches its magnetic orders. PBE0 then relaxes it again on a coarser k-mesh, and its energy is corrected to the usual mesh by the change that r²SCAN shows between the two. In HSE06, where we tested it, that leaves an error of about 2 meV per atom in an insulator, and up to 20 in a metal. Where both functionals give a crystal no moments and a gap of over 0.15 eV, and r²SCAN shows that the coarser mesh displaces its structure, that is corrected in the same way."}, "caution": "Some of these results are doubtful; see the notes after them.", "structure": {"cell": {"a": 10.539}, "sites": [["Tl", "8a", 0, 0, 0], ["Tl", "24d", 0.2831, 0, 0.25], ["O", "48e", 0.0958, 0.1383, 0.6333]], "relaxed_in": "PBE0", "starting_structure": "a measured one from the Crystallography Open Database", "before_relaxation": {"space_group": "Ia-3", "cell": {"a": 10.536}, "sites": [["Tl", "8a", 0, 0, 0], ["Tl", "24d", 0.2843, 0, 0.25], ["O", "48e", 0.1069, 0.1482, 0.6397]]}}, "values": {"volume_Å3_per_atom": 14.63, "density_g_per_cm3": 10.37, "formation_energy_eV_per_atom": -0.609, "band_gap_eV": 0.91, "least_direct_gap_eV": 0.91, "magnetic_order": "none"}, "measured": ["Measured at an unlisted temperature: a = 10.536 Å (Berastegui et al., Solid State Sciences 6, 433, 2004; COD 1535188). The relaxed volume is 0.1% larger. In the measured cell, the relaxed fractional coordinates put every atom within 0.18 Å of its measured place. One Tl atom's 6 nearest O in the measured crystal lie at a mean of 2.42 Å, and in the relaxed one the same atoms lie at a mean of 2.26 Å. Either the calculation or the measurement may be at fault, since published coordinates are often much less sure than the cell."], "notes_on_the_results": {"notes": ["Relaxed Tl₂O₃: space group Ia-3, 40 atoms in the primitive cell, 14.63 Å³ per atom, 10.37 g/cm³", "Neighbours: Tl1 has 6 O at 2.26 Å [TlO₆ octahedron, angles 81 to 99°]. Tl2 has 6 O (2 at 2.21 and 4 at 2.30 Å). O has 4 Tl (1 at 2.21, 1 at 2.26 and 2 at 2.30 Å). The shortest Tl–Tl distance is 3.49 Å.", "DFT ends in this structure both from the starting structure and from a learned potential's guess. Those two relaxations were in r²SCAN, from whose result PBE0 went on.", "Formation energy: −0.609 eV per atom, from hcp Tl (space group P6_3/mmc) and O₂ molecules.", "Magnetism: no moments.", "PBE0 began from r²SCAN's result, and ran on a coarser k-mesh. r²SCAN makes this crystal a metal, unlike PBE0, so it can't correct the energy for that mesh, which may leave it off by up to about 20 meV per atom.", "r²SCAN had relaxed the crystal to 14.90 Å³ per atom.", "Band gap (PBE0): 0.91 eV, direct, at Γ. On this structure r²SCAN has no gap. PBE0 is meant for wide gaps. In our tests, those that it put under 5 eV were 0.5 eV too wide on average, though ZnO's and AgCl's were a little too narrow."], "on_the_method": {"caveats": ["On this structure r²SCAN has no gap. PBE0 is meant for wide gaps. In our tests, those that it put under 5 eV were 0.5 eV too wide on average, though ZnO's and AgCl's were a little too narrow."]}}, "run_times": {"this_calculation": ["The learned potential PET-MAD, first guess at the structure, which DFT may not use (40 atoms): 13 s on 4 vCPUs (Intel Xeon).", "r²SCAN single point, 3 runs (40 atoms): from 9 s (3×3×3 k-mesh, spin-polarised) to 31 s (6×6×6 k-mesh) on 16 vCPUs, summing to 53 s.", "r²SCAN single point, 4 runs (40 atoms): from 7 s (3×3×3 k-mesh) to 71 s (32 k-points, spin-polarised, light settings) on 4 vCPUs, summing to 1.9 min.", "r²SCAN relaxation (40 atoms, 4×4×4 k-mesh, 4 steps): 3 s on one H100 GPU.", "r²SCAN relaxation (40 atoms, 3×3×3 k-mesh, 5 steps): 11 s on 16 vCPUs (Intel Xeon).", "PBE0 relaxation (40 atoms, 3×3×3 k-mesh, 5 steps): 2.2 min on 32 vCPUs (AMD EPYC).", "r²SCAN single point with band energies, 4 runs (40 atoms, 5×5×5 k-mesh): from 9 s (bands at 19 k-points) to 41 s (bands at 91 k-points) on 16 vCPUs, summing to 94 s.", "PBE0 single point (40 atoms, 3×3×3 k-mesh): 47 s on 16 vCPUs (Intel Xeon).", "PBE0 single point with band energies, 2 runs (40 atoms, 3×3×3 k-mesh): 35 s (bands at 2 k-points) and 36 s (bands at 1 k-point) on 32 vCPUs (AMD EPYC).", "Together these used 2.9 vCPU-hours and 3 s of an H100."]}}